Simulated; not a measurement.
{"formula": "Fe6Al2C", "space_group": "P4/mmm", "property": "magnetic ground state among collinear orders", "method": {"name": "r²SCAN", "program": "dft", "known_error": "On metals of V to Ni other than oxides and halides in our tests, it told rightly whether a magnet has a net moment or is an antiferromagnet in 82 of 96, made strong magnets' net moments 14% too large on average, and gave moments to 13 of 22 that have no magnetic order. Its competing phases and elements may have used any of our builds. Put on one zero, their energies agreed within 0.13 meV per atom in nine of ten, but about one magnetic run in fifty ended in another state."}, "notes": ["The moments are spins alone, and a site's is that within a sphere whose radius is about 0.4 of its atom's shortest bond.", "A label such as Fe1 counts that element's sites, in the structure's order.", "Moments that are too large can reverse the polarisation's sign, as they do in iron.", "r²SCAN puts the magnetic metals Cr, Fe and Co too low in energy beside many of their compounds, so one that has been made can seem unstable, most of all where that element is among its competing phases.", "In our tests r²SCAN made most magnetic metals' net moments too large, a few by over half. A weak moment can be several times too large, and even a large one may not be real."], "caution": "Some of these results are doubtful; see the notes after them.", "structure": {"cell": {"a": 3.85, "c": 7.013}, "sites": [["Fe", "2e", 0, 0.5, 0.5], ["Fe", "2f", 0, 0.5, 0], ["Fe", "2g", 0, 0, 0.2771], ["Al", "2h", 0.5, 0.5, 0.252], ["C", "1a", 0, 0, 0]], "relaxed_in": "r²SCAN", "starting_structure": "a calculated one, made by putting other elements into a structure from the Materials Project or the Crystallography Open Database and relaxing it with the learned potential PET-OMat"}, "values": {"magnetic_order": "ferrimagnetic", "kind_of_order_is_decided_in_this_method": false, "net_moment_μB_per_formula_unit": 5.57, "magnetisation_T": 0.62, "site_moments_μB": {"Fe1": 2.71, "Fe2": -2.11, "Fe3": 2.38, "Al": -0.04, "C": -0.04}, "spin_polarisation_at_fermi_level_percent": -12, "list_of_orders": [{"order": "spins opposed in none of the Fe1–Fe3 pairs at 2.47 Å, half of the Fe2–Fe3 pairs at 2.70 Å and none of the Fe3–Fe3 pairs at 3.79 Å", "energy_meV_per_magnetic_atom": -32}, {"order": "the ground state's order (spins opposed in none of the Fe1–Fe3 pairs at 2.47 Å, all of the Fe2–Fe3 pairs at 2.70 Å and none of the Fe3–Fe3 pairs at 3.79 Å)", "energy_meV_per_magnetic_atom": -30}, {"order": "spins opposed in none of the Fe1–Fe3 pairs at 2.47 Å, half of the Fe2–Fe3 pairs at 2.70 Å and all of the Fe3–Fe3 pairs at 3.79 Å", "energy_meV_per_magnetic_atom": -2.5}, {"order": "parallel spins", "energy_meV_per_magnetic_atom": 0}, {"order": "spins opposed in all of the Fe1–Fe3 pairs at 2.47 Å, none of the Fe2–Fe3 pairs at 2.70 Å and none of the Fe3–Fe3 pairs at 3.79 Å", "energy_meV_per_magnetic_atom": 194}]}, "ground_state": {"method": "r²SCAN", "program": "dft", "energy_above_hull_meV_per_atom": 87}, "notes_on_the_results": {"notes": ["By their coarse meshes of k-points, the list's energies can be several meV off.", "The polarisation is averaged over about 0.1 eV, and is negative since it favours the minority spin.", "The magnetic order is undecided, since the lowest states are too close to rank with confidence. One of them has a net moment of 9.5 μB per formula unit, and the values are for another. Spins are parallel out to 2.48 Å, and opposed in all of the Fe2–Fe3 pairs at 2.74 Å and in none of the Fe3–Fe3 pairs at 3.13 Å.", "This is the lowest state found from 32 collinear starts. The list's distances and energies, per Fe, are from rougher runs with fewer k-points, on the structure relaxed from parallel spins. With the two compared states relaxed and with the full k-points, this state lies 35 meV per Fe below parallel spins. The order that is lowest in the list ends 3.1 meV per Fe above this one. The list leaves out further states, from +80 up."]}}